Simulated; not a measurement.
{"title": "HF breaking the Si–Ge dimer bond of (*Ge)₂(*GeH)SiF, on Si(100)-(2×1), with one H on each dimer atom", "sort": "cleavage of a dimer bond", "process": "chemical etching, by neutral molecules or atoms in a vacuum, with no ions, light or solvent", "equation": "(*Ge)₂(*GeH)SiF + HF(g) → (*Ge)₂SiF₂ + *GeH₂", "notation": "A star marks an atom that is bound to the rest of the solid, a dot a dangling bond, and (g) one molecule or atom in the gas.", "surface": "Si(100)-(2×1), with one H on each dimer atom. Ge took the place of three of the Si atoms that bind the reacting atom to the solid. On the reacting Si atom, F took the place of H.", "molecules": ["HF, hydrogen fluoride"], "series": [{"series": "A molecule breaks one of a surface atom's bonds (the etchant: HF; the surface: Si(100)-(2×1), with one H on each dimer atom; the site: 1; the bond: to *GeH (a dimer bond); the atom's end groups: F; the atom's bonds to the solid: 3; the atom's replaced neighbours: 3 Ge)", "what_changes": "the proton's relay", "here": "none"}, {"series": "A molecule breaks one of a surface atom's bonds (the etchant: HF; the proton's relay: none; the surface: Si(100)-(2×1), with one H on each dimer atom; the site: 1; the atom's end groups: F; the atom's bonds to the solid: 3; the atom's replaced neighbours: 3 Ge; the kind of bond: one to the solid)", "what_changes": "the bond", "here": "to *GeH (a dimer bond)"}, {"series": "A molecule breaks one of a surface atom's bonds (the etchant: HF; the proton's relay: none; the surface: Si(100)-(2×1), with one H on each dimer atom; the site: 1; the atom's end groups: F; the atom's bonds to the solid: 3; the kind of bond: one to the solid)", "what_changes": "the atom's replaced neighbours, and where an atom has unlike bonds the one that breaks", "here": "3 Ge, bond to *GeH (a dimer bond)"}], "method": {"slab": "The slab was cut from the bulk crystal, with 7 atomic layers and an H-capped back. The lowest 2 layers and their H are held. For this record DFT relaxed all but the 32 held atoms of the slab's 80 (Ge₃Si₅₃H₂₃F), in a periodic cell of 10.87 by 10.87 Å at 90° (1.18 nm²) that is 25 Å high.", "dft": "Plane-wave PAW DFT, with a cutoff of 570 eV (around which the plane waves fade out), a 2×2 mesh of k-points shifted from Γ by 0.5 and 0.5 of a step, Gaussian smearing of 0.01 eV and a dipole correction. Each gas is one molecule in a box, at the same cutoff. Structures were converged on r²SCAN+rVV10's own forces, to 0.03 eV/Å unless a doubt says otherwise, by our optimiser, in which a learned potential only chooses the next point. Each energy is then a single point with a search for lower electronic states, magnetic ones included. The values in HSE06-D3(BJ), rev-vdW-DF2, RPBE and ωB97M-V are such single points on r²SCAN+rVV10's structures, and not those methods' own minima or saddles. RPBE has no dispersion term, so can put a state that dispersion binds, as it does a large adsorbed molecule, far too high.", "search": "Paths were searched with the potential PET-MAD (PET-MAD-S 1.6, learned from r²SCAN without spin), with D3(BJ) added. From 1 choice of reacting atoms it relaxed 96 poses with the bonds half made, tried to climb from 2 of them to saddles, and drove the bonds from 10 other starts, and found 10 paths, repeats included. 2 of the lowest paths were then tried in DFT. The record gives one that runs downhill from the gas if there is one, and otherwise the lowest, preferring those without side reactions. Each saddle has a negative curvature in DFT, and was followed down on both sides. A lower path, or another reaction altogether, may exist. Any barrier between the gas and the path's start wasn't searched for in DFT. Beside those counts, a second search from 23 new starts, with another learned potential, offered DFT one further path. The path that is given came from it. The lowest product was also sought by a second search, from new starts. DFT also relaxed an adsorbed form that an earlier search had met on this surface, for this step or another. That gave the adsorbed complex.", "zero_point_terms": "They are harmonic, from the vibrations of 10 atoms at and around the reacting bonds, with all the others held.", "warnings": "The optimiser's points go through the program's interface for dynamics, which can warn of a trajectory's energy whenever the search jumps to an unrelated structure. A real change of electronic state at a given structure shows against its single point, and is then listed as a doubt."}, "known_errors": ["Where 17 saddles from the same search were set against experiments, mostly for small molecules on silicon and metals, r²SCAN+rVV10's energy from the gas was off by 0.38 eV on average (70% of their mean size), and too low in 16. Against seven measured activation energies of eliminations from silanes, halodisilanes and germanes in the gas, r²SCAN+rVV10 with zero-point terms was off by 0.18 eV on average (8%), and missed our mark on the changes between like reactions (0.28 eV off, or about 100% of their mean size). On those molecules ωB97M-V (7%) and CCSD(T) (5%) met our marks. The highest step of one atom's removal didn't predict the measured activation energies of eight whole etches of Si and SiO₂, and missed our mark. Three of those, all by halogens or their atoms, had a stage for which no path to a stable product was found, and the other five were off by 0.8 eV on average (about 80%).", "In a random 44 steps with a whole barrier, a harder search from another seed moved that by a mean 0.04 eV (3%), and lowered no highest saddle by over 0.05 eV, but in two it found only a barrier 0.3 or 0.5 eV (5 or 48%) higher. Of eight with a partial or stray path, it lowered one by 1.05 eV (75% of those barriers' mean). Of 11 with no barrier, it gave a saddle in one. ", "Energies are electronic ones, extrapolated to no smearing, with no zero-point, thermal or entropy terms and no spin–orbit coupling. They hold for this slab and coverage, and the slab's size wasn't varied for this case."], "doubts": ["This is the flat monohydride, whereas a wafer that was last cleaned in HF is rougher and richer in H."], "reacting_bonds": {"mechanism_searched": "The reacting Si atom gains F, and the Ge atom from which it parts gains H.", "site_and_mechanism": "directly", "bonds_to_form": ["Si49–F81", "Ge52–H82"], "bonds_to_break": ["F81–H82", "Si49–Ge52"]}, "outcome": "One saddle was found on the path.", "values": [{"quantity": "barrier", "definition": "The energy of the saddle less that of the adsorbed complex. The path itself starts 0.06 eV above the latter, and no barrier between those two was calculated.", "eV": {"r²SCAN+rVV10": 1.37, "HSE06-D3(BJ)": 1.48, "rev-vdW-DF2": 1.3, "RPBE": 1.39, "ωB97M-V": 1.52}, "agreement": "The slab's 4 methods with dispersion span 0.22 eV, or 16% of r²SCAN+rVV10's value.", "zero_point_term_to_add_eV": {"r²SCAN+rVV10": -0.08}}, {"quantity": "saddle's energy from the gas", "definition": "The energy of the saddle less that of the reactants apart. It's negative where the saddle lies below the gas's level.", "eV": {"r²SCAN+rVV10": 1.0, "HSE06-D3(BJ)": 1.17, "rev-vdW-DF2": 0.98, "RPBE": 1.33, "ωB97M-V": 1.16}, "agreement": "The slab's 4 methods with dispersion agree on the sign, and span 0.19 eV, or 19% of r²SCAN+rVV10's value. RPBE, without dispersion, has the same sign as r²SCAN+rVV10.", "zero_point_term_to_add_eV": {"r²SCAN+rVV10": -0.02}}, {"quantity": "reverse barrier", "definition": "The energy of the saddle less that of the path's end.", "eV": {"r²SCAN+rVV10": 2.45, "HSE06-D3(BJ)": 2.42, "rev-vdW-DF2": 2.25, "RPBE": 2.17, "ωB97M-V": 2.64}, "agreement": "The slab's 4 methods with dispersion span 0.39 eV, or 16% of r²SCAN+rVV10's value.", "zero_point_term_to_add_eV": {"r²SCAN+rVV10": -0.04}}, {"quantity": "adsorption energy", "definition": "The energy of the adsorbed complex less that of the reactants apart. It's negative where the gas binds, before it reacts. Only places near the reacting sites were searched.", "eV": {"r²SCAN+rVV10": -0.37, "HSE06-D3(BJ)": -0.31, "rev-vdW-DF2": -0.32, "RPBE": -0.06, "ωB97M-V": -0.36}, "agreement": "The slab's 4 methods with dispersion agree on the sign, and span 0.06 eV, or 16% of r²SCAN+rVV10's value. RPBE, without dispersion, has the same sign as r²SCAN+rVV10.", "zero_point_term_to_add_eV": {"r²SCAN+rVV10": 0.07}}, {"quantity": "reaction energy", "definition": "The energy of the path's end less that of the reactants apart. It's negative where the step releases energy. The product is the minimum in which this path ends, and may not be the lowest.", "eV": {"r²SCAN+rVV10": -1.45, "HSE06-D3(BJ)": -1.25, "rev-vdW-DF2": -1.28, "RPBE": -0.83, "ωB97M-V": -1.48}, "agreement": "The slab's 4 methods with dispersion agree on the sign, and span 0.23 eV, or 16% of r²SCAN+rVV10's value. RPBE, without dispersion, has the same sign as r²SCAN+rVV10.", "zero_point_term_to_add_eV": {"r²SCAN+rVV10": 0.03}}], "rate_constants": {"about": "log₁₀ of rates in s⁻¹ over one saddle at one site, by harmonic transition-state theory. Each takes its method's energies, and r²SCAN+rVV10's quantum vibrations of the atoms that the zero-point terms cover, with those under 50 cm⁻¹ raised to that. The spread is that of the methods with dispersion. It isn't the whole error, since tunnelling, other paths, anharmonic motion and the other atoms' entropy are left out. None is given where a barrier is too low for the theory, or from a molecule that the method binds by under 3kT. They haven't been checked against measurements, and aren't rates of growth or etching.", "tables": [{"of": "From the gas over the saddle. It's for a free site and an ideal gas at 1 Torr, and holds while adsorbed molecules mostly desorb again. None is given where they would mostly fill the site.", "rates": [{"celsius": 25, "log10_per_second": {"r²SCAN+rVV10": -13.3, "HSE06-D3(BJ)": -16.1, "rev-vdW-DF2": -12.9, "RPBE": -18.9, "ωB97M-V": -16.0}, "spread_in_decades": 3.2}, {"celsius": 250, "log10_per_second": {"r²SCAN+rVV10": -6.2, "HSE06-D3(BJ)": -7.8, "rev-vdW-DF2": -6.0, "RPBE": -9.4, "ωB97M-V": -7.7}, "spread_in_decades": 1.8}, {"celsius": 600, "log10_per_second": {"r²SCAN+rVV10": -2.4, "HSE06-D3(BJ)": -3.3, "rev-vdW-DF2": -2.2, "RPBE": -4.3, "ωB97M-V": -3.3}, "spread_in_decades": 1.1}]}, {"of": "From the adsorbed complex over the saddle. The molecule can desorb instead, so this doesn't rank gases by how readily they react.", "rates": [{"celsius": 25, "log10_per_second": {"r²SCAN+rVV10": -9.5, "HSE06-D3(BJ)": -11.3, "rev-vdW-DF2": -8.3, "RPBE": null, "ωB97M-V": -12.0}, "spread_in_decades": 3.7}, {"celsius": 250, "log10_per_second": {"r²SCAN+rVV10": -0.1, "HSE06-D3(BJ)": -1.1, "rev-vdW-DF2": 0.6, "RPBE": null, "ωB97M-V": -1.5}, "spread_in_decades": 2.1}, {"celsius": 600, "log10_per_second": {"r²SCAN+rVV10": 4.9, "HSE06-D3(BJ)": 4.3, "rev-vdW-DF2": 5.3, "RPBE": null, "ωB97M-V": 4.0}, "spread_in_decades": 1.3}]}, {"of": "Backwards from the path's end over the saddle.", "rates": [{"celsius": 25, "log10_per_second": {"r²SCAN+rVV10": -28.1, "HSE06-D3(BJ)": -27.5, "rev-vdW-DF2": -24.7, "RPBE": -23.2, "ωB97M-V": -31.3}, "spread_in_decades": 6.6}, {"celsius": 250, "log10_per_second": {"r²SCAN+rVV10": -10.4, "HSE06-D3(BJ)": -10.0, "rev-vdW-DF2": -8.4, "RPBE": -7.6, "ωB97M-V": -12.2}, "spread_in_decades": 3.8}, {"celsius": 600, "log10_per_second": {"r²SCAN+rVV10": -0.9, "HSE06-D3(BJ)": -0.7, "rev-vdW-DF2": 0.2, "RPBE": 0.7, "ωB97M-V": -2.0}, "spread_in_decades": 2.2}]}]}, "notes": ["A separate search over sites and conformers found no product of this equation alone that lies more than 0.05 eV below this path's."], "states": {"about": "All of these are r²SCAN+rVV10's, unless a key names another method. An atom's number is its place in the cell, and a bonded neighbour is any atom within about 1.3 times the sum of the covalent radii, which at a saddle can be a mere contact. Energies count from the surface before the step, with any arriving gas far away. An imaginary wavenumber is from DFT's curvature along a direction that the optimiser's model gave, so its size is a lower limit. Stiff vibrations are the harmonic ones above 1300 cm⁻¹, of the atoms around the reacting bonds alone. Bader's charges are left out where their basins were doubtful, and on a slab with covalent bonds between like atoms, where their signs can mislead. Löwdin's are on another scale, and are too positive by the electrons that their orbitals miss, as their mean shows. A slab's gap and edges are those of the whole thin slab at its k-points, surface states and underside included, so they aren't the material's own. Those points omit Γ, so they can overstate even the slab's gap, and serve only to compare states. Where a molecule has no bound empty level, its LUMO is a state of its box. The dipole is the whole cell's, and is positive where its positive end is on top.", "in_order": [{"state": "the surface before the step", "is": "a minimum", "lengths_Å": {"Si49–Ge52": 2.44}, "stiff_vibrations_per_cm": [2070], "bonded_neighbours_Å": {"Si49": "F80 1.61, Ge48 2.38, Ge41 2.38, Ge52 2.44", "Ge52": "H75 1.53, Si43 2.39, Si44 2.39, Si49 2.44"}, "loewdin_charges_e": {"Si49": 0.77, "Ge52": -0.01, "mean of all atoms": 0.04}, "gap_eV": {"r²SCAN+rVV10": 1.67, "HSE06-D3(BJ)": 2.09}, "band_edges_from_the_vacuum_eV": {"r²SCAN+rVV10": {"highest_filled": -5.37, "lowest_empty": -3.7}, "HSE06-D3(BJ)": {"highest_filled": -5.62, "lowest_empty": -3.53}}, "dipole_e_Å": -0.08}, {"state": "the arriving gas", "is": "a molecule of HF", "lengths_Å": {"F81–H82": 0.92}, "stiff_vibrations_per_cm": [4095], "bonded_neighbours_Å": {"F81": "H82 0.92", "H82": "F81 0.92"}, "loewdin_charges_e": {"F81": -0.46, "H82": 0.53, "mean of all atoms": 0.04}, "homo_lumo_gap_eV": {"r²SCAN+rVV10": 9.73, "HSE06-D3(BJ)": 10.74}}, {"state": "the adsorbed complex", "is": "a minimum off the path, the lowest that was found with the gas whole, which may lie at another site", "energy_eV": -0.37, "lengths_Å": {"F81–H82": 0.93, "H82–F80": 1.74, "H82–Si49": 2.83}, "stiff_vibrations_per_cm": [2070, 3798], "bonded_neighbours_Å": {"Si49": "F80 1.64, Ge41 2.38, Ge48 2.38, Ge52 2.44", "F80": "Si49 1.64", "F81": "H82 0.93", "H82": "F81 0.93"}, "loewdin_charges_e": {"Si49": 0.71, "F80": -0.47, "F81": -0.47, "H82": 0.49, "mean of all atoms": 0.04}, "gap_eV": {"r²SCAN+rVV10": 1.66, "HSE06-D3(BJ)": 2.09}, "dipole_e_Å": -0.05}, {"state": "the path's start", "is": "a minimum", "energy_eV": -0.31, "lengths_Å": {"Si49–F81": 3.36, "Ge52–H82": 3.44, "F81–H82": 0.93, "Si49–Ge52": 2.44}}, {"state": "the saddle", "is": "a saddle", "energy_eV": 1.0, "lengths_Å": {"Si49–F81": 2.05, "Ge52–H82": 2.07, "F81–H82": 1.0, "Si49–Ge52": 2.96}, "angles_deg": {"H82–F81–Si49": 85, "Ge52–Si49–F81": 71, "F81–H82–Ge52": 156, "Si49–Ge52–H82": 48}, "imaginary_wavenumber_per_cm": 273, "stiff_vibrations_per_cm": [1962, 2504], "bonded_neighbours_Å": {"Si49": "F80 1.62, F81 2.05, Ge48 2.37, Ge41 2.37, Ge52 2.96", "Ge52": "H75 1.56, Si44 2.38, Si43 2.38, Si49 2.96", "F81": "H82 1.00, Si49 2.05", "H82": "F81 1.00"}, "loewdin_charges_e": {"Si49": 0.94, "Ge52": -0.19, "F81": -0.37, "H82": 0.41, "mean of all atoms": 0.04}, "gap_eV": {"r²SCAN+rVV10": 1.69, "HSE06-D3(BJ)": 2.12}, "dipole_e_Å": 0.0}, {"state": "the path's end", "is": "a minimum", "energy_eV": -1.45, "lengths_Å": {"Si49–F81": 1.6, "Ge52–H82": 1.52, "F81–H82": 2.38, "Si49–Ge52": 4.18}, "stiff_vibrations_per_cm": [2075, 2154], "bonded_neighbours_Å": {"Si49": "F81 1.60, F80 1.60, Ge41 2.37, Ge48 2.37", "Ge52": "H82 1.52, H75 1.54, Si44 2.39, Si43 2.39", "F81": "Si49 1.60", "H82": "Ge52 1.52"}, "loewdin_charges_e": {"Si49": 1.27, "Ge52": 0.12, "F81": -0.47, "H82": 0.0, "mean of all atoms": 0.04}, "gap_eV": {"r²SCAN+rVV10": 1.71, "HSE06-D3(BJ)": 2.14}, "dipole_e_Å": -0.09}]}, "structures": {"about": "Positions in Å of the reacting groups and the atoms that hold them, with the vacuum along +z. The minima and saddles are r²SCAN+rVV10's. The slab is periodic in its plane, so two bonded atoms may be printed a cell apart.", "the path's start": "Ge41 4.16 6.75 13.76; Si43 3.99 1.40 13.72; Si44 6.75 4.16 13.74; Ge48 1.40 4.00 13.76; Si49 3.24 4.90 14.95; Ge52 4.97 3.18 14.99; H75 5.33 2.78 16.42; F80 2.86 5.30 16.49; F81 5.27 5.57 17.55; H82 4.35 5.53 17.42", "the saddle": "Ge41 4.19 6.77 13.73; Si43 4.00 1.41 13.74; Si44 6.74 4.15 13.74; Ge48 1.38 3.96 13.73; Si49 2.88 5.27 15.02; Ge52 4.98 3.18 15.01; H75 5.60 2.55 16.29; F80 1.87 6.29 15.77; F81 3.34 4.80 16.95; H82 3.99 4.16 16.55", "the path's end": "Ge41 4.15 6.79 13.75; Si43 4.02 1.37 13.74; Si44 6.78 4.13 13.74; Ge48 1.37 4.01 13.75; Si49 2.62 5.53 15.06; Ge52 5.58 2.58 15.09; H75 6.62 1.54 15.53; F80 1.58 6.57 15.70; F81 3.30 4.85 16.33; H82 4.99 3.17 16.36"}, "run_times": ["r²SCAN+rVV10 relaxation, with the learned potential PET-MAD choosing the steps, 8 runs (80 to 82 atoms): 37 to 88 s each on 16 vCPUs (AMD EPYC, AMD EPYC 9755, Intel Xeon).", "r²SCAN+rVV10 single point, with a search for lower electronic states, 11 runs (80 to 82 atoms): 51 to 182 s each on 16 vCPUs (AMD EPYC, AMD EPYC 9755, Intel Xeon).", "search for the step's paths with the learned potential PET-MAD and D3(BJ) (82 atoms): 1,610 s on 16 vCPUs (AMD EPYC).", "starts for a second search with the learned potential PET-MAD and D3(BJ) (82 atoms): 463 s on 8 vCPUs (AMD EPYC).", "searches for saddles and their ends with a learned potential, and not DFT (82 atoms): 26 s on one shared H100.", "single points on a second search's paths with the learned potential PET-MAD and D3(BJ) (82 atoms): 35 s on 4 vCPUs (AMD EPYC).", "r²SCAN+rVV10 relaxation of a molecule in the DFT code, with the learned potential PET-MAD choosing the steps (2 atoms): 11 s on 8 vCPUs (AMD EPYC).", "r²SCAN+rVV10 single point of a molecule in the DFT code, with a search for lower electronic states (2 atoms): 17 s on 8 vCPUs (AMD EPYC).", "r²SCAN+rVV10 search for saddles and their ends in the DFT code, with the learned potential PET-MAD choosing the steps (82 atoms): 398 s on 16 vCPUs (AMD EPYC).", "search for the lowest product with the learned potential PET-MAD and D3(BJ) (82 atoms): 215 s on 16 vCPUs (AMD EPYC).", "first guesses at the step's saddles with the learned potential PET-MAD and D3(BJ) (82 atoms): 242 s on 16 vCPUs (AMD EPYC).", "relaxations with a learned potential, and not DFT (82 atoms): 19 s on one shared H100.", "checks of the proposed structures with the learned potential PET-MAD and D3(BJ) (82 atoms): 14 s on 8 vCPUs (AMD EPYC).", "rev-vdW-DF2 single point of a molecule in the DFT code, with a search for lower electronic states (2 atoms): 9 s on 8 vCPUs (AMD EPYC).", "RPBE single point of a molecule in the DFT code, with a search for lower electronic states (2 atoms): 6 s on 8 vCPUs (AMD EPYC).", "HSE06-D3(BJ) single point of a molecule in the DFT code, with a search for lower electronic states (2 atoms): 12 s on 8 vCPUs (AMD EPYC).", "ωB97M-V single point of a molecule in the DFT code, with a search for lower electronic states (2 atoms): 30 s on 8 vCPUs (AMD EPYC).", "rev-vdW-DF2 single point, with a search for lower electronic states (80 atoms): 50 s on 16 vCPUs (AMD EPYC).", "RPBE single point, with a search for lower electronic states (80 atoms): 50 s on 16 vCPUs (AMD EPYC).", "HSE06-D3(BJ) single point, with a search for lower electronic states (80 atoms): 15 s on one H200.", "ωB97M-V single point, with a search for lower electronic states (80 atoms): 38 s on one H200.", "rev-vdW-DF2 single points on 3 structures in the DFT code, with a search for lower electronic states (82 atoms): 214 s on 16 vCPUs (Intel Xeon 6975P-C).", "RPBE single points on 3 structures in the DFT code, with a search for lower electronic states (82 atoms): 287 s on 16 vCPUs (AMD EPYC 9755).", "HSE06-D3(BJ) single points on 3 structures in the DFT code, with a search for lower electronic states (82 atoms): 70 s on one H100.", "ωB97M-V single points on 3 structures in the DFT code, with a search for lower electronic states (82 atoms): 153 s on one H100.", "r²SCAN+rVV10 force constants by finite differences in the DFT code, 4 runs (80 to 82 atoms): 504 to 944 s each on 16 vCPUs (Intel Xeon, Intel Xeon Platinum 8488C).", "r²SCAN+rVV10 force constants by finite differences in the DFT code (2 atoms): 25 s on 8 vCPUs (AMD EPYC)."]}